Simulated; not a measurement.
{"formula": "C14H22N2NiO4S4", "space_group": "P-1", "property": "relaxed structure and formation energy", "method": {"name": "r²SCAN+rVV10", "program": "dft", "known_error": "On molecular and organic crystals with hydrogen in our tests, none with a Hubbard U, it put 14 formation energies 0.1 eV per atom below their measured enthalpies, and made volumes 5% too small, on average. Its competing phases and elements may have used any of our builds. Put on one zero, their energies agreed within 0.13 meV per atom in nine of ten, but about one magnetic run in fifty ended in another state."}, "notes": ["The hull is built from a list of measured and predicted phases of these elements, in the same method. Most of those were relaxed by a learned potential and then loosely by DFT, which in a few left the potential's cell as it was.", "In our tests the cohesive energies of 22 transition metals missed by 0.4 eV per atom on average, and a compound carries its elements' errors in proportion.", "The formation energy leaves out zero-point energy, which matters with so much hydrogen, and in our tests those of compounds rich in N–H bonds lay 0.06 to 0.19 eV per atom below their measured enthalpies.", "The cohesive energy is relative to free atoms, and not to free molecules.", "An organic compound can lie far above the hull and still keep, since its bonds change only over high barriers.", "The groups are judged by their atoms' distances, and leave out bonds to metals.", "A label such as H1 counts that element's sites, in the structure's order.", "The formation energy is relative to N₂ molecules, H₂ molecules, ferromagnetic fcc Ni, graphite, O₂ molecules and orthorhombic S₈.", "Our list of phases has no other structure of this formula, so none was compared."], "caution": "Some of these results are doubtful; see the notes after them.", "structure": {"cell": {"a": 7.489, "b": 7.804, "c": 8.447, "alpha": 100.5, "beta": 97.98, "gamma": 104.64}, "sites": [["N", "2i", 0.3139, 0.2949, 0.7673], ["H", "2i", 0.0902, 0.0652, 0.7552], ["H", "2i", 0.1015, 0.1431, 0.5708], ["H", "2i", 0.1968, 0.8574, 0.5526], ["H", "2i", 0.2355, 0.3806, 0.8077], ["H", "2i", 0.3386, 0.3929, 0.5558], ["H", "2i", 0.3435, 0.7436, 0.2917], ["H", "2i", 0.3712, 0.959, 0.7309], ["H", "2i", 0.3559, 0.0652, 0.4003], ["H", "2i", 0.3647, 0.6804, 0.4799], ["H", "2i", 0.4005, 0.2829, 0.8688], ["H", "2i", 0.4794, 0.4879, 0.2707], ["Ni", "1a", 0, 0, 0], ["C", "2i", 0.0533, 0.6222, 0.8545], ["C", "2i", 0.1845, 0.1158, 0.6754], ["C", "2i", 0.2454, 0.7312, 0.9623], ["C", "2i", 0.2961, 0.9864, 0.6217], ["C", "2i", 0.4367, 0.0619, 0.5182], ["C", "2i", 0.4346, 0.3782, 0.6593], ["C", "2i", 0.4462, 0.7429, 0.397], ["O", "2i", 0.0318, 0.4644, 0.7828], ["O", "2i", 0.3707, 0.6553, 0.9735], ["S", "2i", 0.1197, 0.2685, 0.1585], ["S", "2i", 0.2705, 0.9524, 0.0576]], "relaxed_in": "r²SCAN+rVV10", "before_relaxation": {"source": "a measured one from the Crystallography Open Database", "space_group": "P-1", "cell": {"a": 7.692, "b": 7.728, "c": 8.613, "alpha": 100.56, "beta": 99.93, "gamma": 103.84}, "sites": [["N", "2i", 0.3199, 0.2941, 0.7663], ["H", "2i", 0.108, 0.065, 0.737], ["H", "2i", 0.12, 0.139, 0.576], ["H", "2i", 0.219, 0.867, 0.551], ["H", "2i", 0.249, 0.365, 0.801], ["H", "2i", 0.36, 0.398, 0.577], ["H", "2i", 0.364, 0.751, 0.299], ["H", "2i", 0.364, 0.956, 0.709], ["H", "2i", 0.375, 0.078, 0.414], ["H", "2i", 0.376, 0.683, 0.451], ["H", "2i", 0.392, 0.278, 0.857], ["H", "2i", 0.49, 0.504, 0.268], ["Ni", "1a", 0, 0, 0], ["C", "2i", 0.0571, 0.6252, 0.8433], ["C", "2i", 0.1921, 0.115, 0.6689], ["C", "2i", 0.2458, 0.7345, 0.9558], ["C", "2i", 0.3013, 0.9847, 0.615], ["C", "2i", 0.439, 0.0629, 0.5193], ["C", "2i", 0.4405, 0.3814, 0.6672], ["C", "2i", 0.4454, 0.7425, 0.3895], ["O", "2i", 0.0392, 0.4685, 0.7692], ["O", "2i", 0.367, 0.6566, 0.9685], ["S", "2i", 0.1159, 0.2671, 0.1696], ["S", "2i", 0.2714, 0.9576, 0.0525]]}}, "values": {"formation_energy_eV_per_atom": -0.302, "energy_above_hull_meV_per_atom": 131, "cohesive_energy_eV_per_atom": 4.5, "band_gap_eV": 1.34, "gap_is_direct": false, "least_direct_gap_eV": 1.37, "density_g_per_cm3": 1.69, "volume_Å3_per_atom": 9.8, "magnetic_order": "none", "covalent_groups_of_non_metals_per_formula_unit": {"C10H22N2": 1, "C2O2S2": 2}, "dimensions_of_bonding": 0, "is_polar": false, "nearest_neighbours_Å": {"N–H": 1.03, "H–C": 1.09, "C–O": 1.23, "C–S": 1.72, "Ni–S": 2.16}, "neighbours": {"N": "2 H at 1.03 and 1.04 Å (108° apart) and 2 C at 1.49 Å (C–N–C 110°)", "H1, H2, H3, H5, H6, H7, H8, H9 and H11": "1 C at 1.09 to 1.10 Å", "H4 and H10": "1 N at 1.03 to 1.04 Å, facing 1 O at 1.81 to 1.91 Å (N–H···O 152 to 155°)", "Ni": "4 S at 2.16 Å [NiS₄ square]", "C1 and C3": "1 O at 1.23 Å, 1 C at 1.54 Å and 1 S at 1.72 Å", "C2 and C6": "2 H at 1.09 Å (109° apart), 1 N at 1.49 Å and 1 C at 1.51 to 1.52 Å (N–C–C 110°)", "C4 and C7": "2 H at 1.09 to 1.10 Å (106 to 107° apart) and 2 C at 1.51 to 1.53 Å (C–C–C 112 to 113°)", "C5": "1 H at 1.10 Å and 3 C (2 at 1.53 and 1 at 1.54 Å)", "O1 and O2": "1 C at 1.23 Å", "S1 and S2": "1 C at 1.72 Å and 1 Ni at 2.16 Å (C–S–Ni 107°)"}, "lowest_mixture_of_other_formulas": [{"formula": "C", "share_of_atoms": 0.266}, {"formula": "H2O", "space_group": "R-3", "share_of_atoms": 0.255, "formation_energy_eV_per_atom": -1.067, "structure_is_from": "the Materials Project"}, {"formula": "(NH4)2S", "space_group": "Fm-3m", "share_of_atoms": 0.175, "formation_energy_eV_per_atom": -0.377, "structure_is_from": "OQMD"}, {"formula": "CH4", "space_group": "I-43m", "share_of_atoms": 0.16, "formation_energy_eV_per_atom": -0.258, "structure_is_from": "the Materials Project"}, {"formula": "(NH4)2S5", "space_group": "P2_1/c", "share_of_atoms": 0.08, "formation_energy_eV_per_atom": -0.3, "structure_is_from": "the Materials Project"}, {"formula": "NiS2", "space_group": "Pa-3", "share_of_atoms": 0.064, "formation_energy_eV_per_atom": -0.46, "structure_is_from": "the Materials Project"}], "energy_above_that_mixture_meV_per_atom": 131}, "measured": ["Measured at 100 K: a = 7.692 Å, b = 7.728 Å, c = 8.613 Å, α = 100.56°, β = 99.93° and γ = 103.84° (Adams et al., Dalton transactions, 2006; COD 7007379). The relaxed volume is 3.2% smaller. In the measured cell, the relaxed fractional coordinates put every atom but H within 0.15 Å of its measured place, and every H within 0.28 Å. A measured place of H is often rough, above all where it was found with X-rays, which hardly see H and put it too near the atom that it is bonded to.", "Measured: volume 10.13 Å³/atom (100 K, diffraction)."], "notes_on_the_results": {"notes": ["DFT reaches this structure both by itself and after a learned potential has taken the relaxation's first steps. No distortion of lower symmetry was looked for, except any that an order of spins or orbitals brings, so the crystal may be unstable against one.", "The strongest bonds, judged by their lengths, form separate C₁₀H₂₂N₂ and NiC₄O₄S₄ groups, and the shortest contact between those is H–O at 1.81 Å. Between atoms other than H it is N–O at 2.77 Å.", "No moments survive from a start with parallel spins.", "Holding a net 2 μB per Ni in place of 0 costs 1.5 eV with no atom moved, so that wasn't relaxed.", "The band gap is indirect, from the zone-boundary point k = (0.5, −0.5, 0.5) to the zone-boundary point k = (0.5, 0, −0.5). The least direct gap lies at the zone-boundary point k = (0.5, 0, −0.5). Here k is in the reciprocal axes of the conventional cell.", "In our tests on crystals of molecules, so narrow a gap in r²SCAN+rVV10 was typically 40 to 50% narrower than HSE06's."]}, "run_times": {"relaxation_and_ground_state": ["The learned potential PET-OMat, first guess at the structure, which DFT may not use (47 atoms): 47 s on 4 vCPUs (AMD EPYC).", "r²SCAN+rVV10 single point, 3 runs (47 atoms, spin-polarised): from 12 s (3×3×3 k-mesh) to 56 s (96 k-points) on 16 vCPUs, summing to 83 s.", "r²SCAN+rVV10 relaxation, 4 runs (47 atoms): from 9 s (3×3×3 k-mesh, 2 steps) to 49 s (24 k-points, 14 steps) on 16 vCPUs (AMD EPYC), summing to 93 s.", "r²SCAN+rVV10 single point with band energies, 3 runs (47 atoms, 3×3×3 k-mesh): from 10 s (bands at 15 k-points) to 21 s (bands at 118 k-points) on 16 vCPUs, summing to 44 s.", "Together these used 62 vCPU-minutes."]}}